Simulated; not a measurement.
{"formula": "Cd4P2I3", "space_group": "Pbca", "property": "relaxed structure and ground state", "method": {"name": "vdW-DF3-opt2", "program": "VASP 6.6.1", "in_general": "The crystal is relaxed with density functional theory in VASP, a plane-wave PAW code, using vdW-DF3-opt2, a nonlocal van der Waals functional, with spin. DFT starts from a learned potential's guess (PET-MAD or PET-OMat) where that lies near the starting structure, and from the starting structure too where the guess goes far. A few collinear magnetic orders are tried wherever a moment survives, and the relaxation keeps the starting symmetry unless such an order lowers it. All this is at 0 K, for perfectly ordered crystals, without zero-point energy, spin–orbit coupling or a Hubbard U. VASP gives the energies, forces and stresses, and our own optimiser moves the atoms and the cell, with the stress corrected for the finite cutoff.", "caveats": ["Spin–orbit coupling, which is left out, may narrow this gap. In our tests on 207 iodides, pooled over methods from PBE and r²SCAN to hybrids and G₀W₀, it took 0.2 eV off the gap in the median, and up to 0.5."]}, "structure": {"cell": {"a": 12.611, "b": 12.956, "c": 12.708}, "sites": [["Cd", "8c", 0.0419, 0.2138, 0.0705], ["Cd", "8c", 0.0875, 0.0623, 0.7914], ["Cd", "8c", 0.0951, 0.5155, 0.9285], ["Cd", "8c", 0.2031, 0.5896, 0.5775], ["P", "8c", 0.0538, 0.5467, 0.4515], ["P", "8c", 0.0954, 0.1033, 0.5975], ["I", "8c", 0.0636, 0.7469, 0.6762], ["I", "8c", 0.1859, 0.0786, 0.2456], ["I", "8c", 0.2472, 0.6817, 0.9286]], "relaxed_in": "vdW-DF3-opt2", "starting_structure": "a measured one from the Crystallography Open Database", "before_relaxation": {"space_group": "Pbca", "cell": {"a": 12.654, "b": 12.89, "c": 12.725}, "sites": [["Cd", "8c", 0.041, 0.2146, 0.0735], ["Cd", "8c", 0.0881, 0.0579, 0.7902], ["Cd", "8c", 0.0947, 0.5178, 0.9304], ["Cd", "8c", 0.2032, 0.5928, 0.5745], ["P", "8c", 0.0531, 0.5476, 0.452], ["P", "8c", 0.0964, 0.102, 0.5982], ["I", "8c", 0.0631, 0.7485, 0.676], ["I", "8c", 0.1828, 0.0748, 0.247], ["I", "8c", 0.2471, 0.6812, 0.9296]]}}, "values": {"volume_Å3_per_atom": 28.84, "density_g_per_cm3": 5.71, "formation_energy_eV_per_atom": -0.333, "band_gap_eV": 1.44, "least_direct_gap_eV": 1.44, "magnetic_order": "none"}, "measured": ["Measured at an unlisted temperature: a = 12.654 Å, b = 12.890 Å and c = 12.725 Å (Rebbah et al., Acta Crystallographica B, 1980; COD 1001135). The relaxed volume is the same. In the measured cell, the relaxed fractional coordinates put every atom within 0.07 Å of its measured place."], "notes_on_the_results": {"notes": ["Relaxed Cd₄P₂I₃: space group Pbca, 72 atoms in the primitive cell, 28.84 Å³ per atom, 5.71 g/cm³", "Neighbours: Cd1 has 2 P at 2.49 Å (167° apart) and 4 I at 3.24 to 3.52 Å [1 more I at 3.89 Å]. Cd2 has 2 P at 2.51 and 2.52 Å (156° apart) and 3 I (1 at 3.09, 1 at 3.13 and 1 at 3.44 Å) [1 more I at 3.93 Å]. Cd3 has 2 P at 2.64 and 2.68 Å, 2 I at 2.86 and 2.88 Å and 1 Cd at 3.04 Å [CdP₂I₂ tetrahedron, angles 93 to 116°]. Cd4 has 2 P at 2.53 and 2.56 Å (145° apart), 3 I (1 at 2.97, 1 at 3.06 and 1 at 3.56 Å) and 1 Cd at 3.45 Å [1 more I at 4.04 Å]. P1 has 1 P at 2.20 Å and 3 Cd (1 at 2.49, 1 at 2.51 and 1 at 2.53 Å). P2 has 5 Cd at 2.49 to 2.68 Å. I1 has 4 Cd at 2.97 to 3.52 Å. I2 and I3 have 4 Cd at 2.86 to 3.56 Å.", "Formation energy: −0.333 eV per atom, from hcp Cd (space group P6_3/mmc), black P (space group Cmce; measured enthalpies usually start from red P or else from white P, which lies higher) and solid I₂ (space group Cmce).", "Magnetism: no moments survive from a start with parallel spins.", "Band gap (vdW-DF3-opt2): 1.44 eV, direct, at Γ. The valence bands are as high at a point near k = (0.44, 0, 0.22), to within 0.01 eV. Spin–orbit coupling, which is left out, may narrow this gap. In our tests on 207 iodides, pooled over methods from PBE and r²SCAN to hybrids and G₀W₀, it took 0.2 eV off the gap in the median, and up to 0.5. Here k is in the reciprocal axes of the conventional cell."]}, "run_times": {"this_calculation": ["The learned potential PET-MAD, first guess at the structure, which DFT may not use (72 atoms): 16 s on 4 vCPUs (AMD EPYC).", "VASP, vdW-DF3-opt2 single point, 2 runs (72 atoms): 13 min (2 k-points, spin-polarised, light settings) and 30 min (3×3×3 k-mesh) on 32 vCPUs.", "The learned potential PET-OMat, finite-difference Hessian to precondition DFT's relaxation (72 atoms): 23 s on 4 vCPUs (AMD EPYC).", "VASP, vdW-DF3-opt2 relaxation (72 atoms, 2 k-points, 4 steps): 37 min on 32 vCPUs (AMD EPYC).", "VASP, vdW-DF3-opt2 single point with band energies (72 atoms, 4 k-points, bands at 70 k-points): 3.2 h on 32 vCPUs (Intel Xeon).", "Together these used 146 vCPU-hours."]}}